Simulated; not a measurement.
{"formula": "V5Ru4Ir", "space_group": "P4/mmm", "property": "relaxed structure and formation energy", "method": {"name": "r²SCAN", "program": "dft", "known_error": "On magnetic metals in our tests, it missed measured formation enthalpies by 0.08 eV per atom and volumes by 2% on average. Its competing phases and elements may have used any of our builds. Put on one zero, their energies agreed within 0.13 meV per atom in nine of ten, but about one magnetic run in fifty ended in another state."}, "notes": ["A learned potential took the relaxation's first steps, and DFT finished it. No distortion of lower symmetry was looked for, except any that an order of spins or orbitals brings, so the crystal may be unstable against one.", "The values with spin–orbit coupling rest on a further run, with no atom moved and the spins started along c. All the others leave it out.", "The hull is built from a list of measured and predicted phases of these elements, in the same method. Most of those were relaxed by a learned potential and then loosely by DFT, which in a few left the potential's cell as it was.", "In our tests the cohesive energies of 22 transition metals missed by 0.4 eV per atom on average, and a compound carries its elements' errors in proportion.", "The states at the Fermi level are averaged over about 0.1 eV.", "A label such as V1 counts that element's sites, in the structure's order.", "The formation energy is relative to bcc V, hcp Ru and fcc Ir.", "Our list of phases has no other structure of this formula, so none was compared.", "r²SCAN can give a metal moments that are too large, or that the real one lacks, and can choose the wrong order."], "caution": "Some of these results are doubtful; see the notes after them.", "structure": {"cell": {"a": 2.898, "c": 16.156}, "sites": [["V", "1a", 0, 0, 0], ["V", "2g", 0, 0, 0.195], ["V", "2g", 0, 0, 0.3931], ["Ru", "2h", 0.5, 0.5, 0.0978], ["Ru", "2h", 0.5, 0.5, 0.2864], ["Ir", "1d", 0.5, 0.5, 0.5]], "relaxed_in": "r²SCAN", "before_relaxation": {"source": "a calculated one from the Alexandria database", "space_group": "P4/mmm", "cell": {"a": 2.911, "c": 16.286}, "sites": [["V", "1a", 0, 0, 0], ["V", "2g", 0, 0, 0.1952], ["V", "2g", 0, 0, 0.393], ["Ru", "2h", 0.5, 0.5, 0.0959], ["Ru", "2h", 0.5, 0.5, 0.2855], ["Ir", "1d", 0.5, 0.5, 0.5]]}}, "values": {"formation_energy_eV_per_atom": -0.308, "energy_above_hull_meV_per_atom": 82, "cohesive_energy_eV_per_atom": 5.88, "band_gap_eV": 0.0, "states_at_fermi_level_per_eV_per_atom": 0.9, "unenhanced_sommerfeld_coefficient_mJ_per_K2_per_mol_of_atoms": 2.11, "density_g_per_cm3": 10.42, "volume_Å3_per_atom": 13.57, "magnetic_order": "ferrimagnetic", "kind_of_order_is_decided_in_this_method": false, "net_moment_μB_per_formula_unit": 1.85, "formation_energy_with_spin_orbit_eV_per_atom": -0.308, "band_gap_with_spin_orbit_eV": 0.0, "states_at_fermi_level_with_spin_orbit_per_eV_per_atom": 0.93, "dimensions_of_bonding": 3, "is_polar": false, "nearest_neighbours_Å": {"V–Ru": 2.53, "V–Ir": 2.68}, "neighbours": {"V1": "8 Ru at 2.59 Å and 6 V (4 at 2.90 and 2 at 3.15 Å)", "V2": "8 Ru (4 at 2.53 and 4 at 2.58 Å) and 6 V (4 at 2.90, 1 at 3.15 and 1 at 3.20 Å)", "V3": "4 Ru at 2.68 Å, 4 Ir at 2.68 Å and 5 V (4 at 2.90 and 1 at 3.20 Å)", "Ru1": "8 V (4 at 2.58 and 4 at 2.59 Å) and 6 Ru (4 at 2.90, 1 at 3.05 and 1 at 3.16 Å)", "Ru2": "8 V (4 at 2.53 and 4 at 2.68 Å) and 5 Ru (4 at 2.90 and 1 at 3.05 Å)", "Ir": "8 V at 2.68 Å and 4 Ir at 2.90 Å [cuboctahedron]"}, "shortest_distances_of_other_pairs_Å": {"Ru–Ir": 3.45}, "lowest_mixture_of_other_formulas": [{"formula": "V3Ru5", "space_group": "Pbam", "share_of_atoms": 0.64, "formation_energy_eV_per_atom": -0.29, "structure_is_by_analogy": true}, {"formula": "V3Ir", "space_group": "Pm-3n", "share_of_atoms": 0.32, "formation_energy_eV_per_atom": -0.563, "structure_is_from": "the Materials Project"}, {"formula": "VIr", "space_group": "Cmmm", "share_of_atoms": 0.04, "formation_energy_eV_per_atom": -0.605, "structure_is_from": "the Materials Project"}], "energy_above_that_mixture_meV_per_atom": 82}, "notes_on_the_results": {"notes": ["The magnetic order is undecided, since the lowest states are too close to rank with confidence."]}, "run_times": {"relaxation_and_ground_state": ["The learned potential PET-OMat, first guess at the structure, which DFT may not use (10 atoms): 10 s on 4 vCPUs (AMD EPYC).", "r²SCAN single point, 13 runs (10 atoms): from 16 s (392 k-points, light settings) to 90 s (392 k-points, spin-polarised, light settings) on 4 vCPUs, summing to 9.6 min.", "r²SCAN single point, 12 runs (spin-polarised): from 8 s (10 atoms, 676 k-points) to 39 s (20 atoms, 200 k-points, light settings) on 16 vCPUs, summing to 4.0 min.", "r²SCAN relaxation, 3 runs (spin-polarised): from 12 s (10 atoms, 676 k-points, 4 steps) to 88 s (20 atoms, 338 k-points, 5 steps) on 16 vCPUs, summing to 2.1 min.", "r²SCAN single point, 10 runs (20 atoms, spin-polarised, light settings): from 17 s (196 k-points) to 75 s (200 k-points) on 16 vCPUs, summing to 6.1 min.", "r²SCAN single point with band energies (10 atoms, 676 k-points, bands at 175 k-points, spin-polarised): 14 s on 16 vCPUs (AMD EPYC).", "r²SCAN single point with density of states (10 atoms, 162 k-points, 1,296-point k-mesh for the density of states, spin-polarised): 14 s on 16 vCPUs (AMD EPYC).", "r²SCAN+SOC single point with density of states (10 atoms, 162 k-points, 1,296-point k-mesh for the density of states): 21 s on 16 vCPUs (AMD EPYC).", "Together these used 4.1 vCPU-hours."]}}